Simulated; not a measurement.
{"formula": "SrHfGe2O7", "space_group": "C2", "property": "Raman spectrum", "method": {"name": "harmonic modes at Γ, from force constants, Born charges and Raman tensors by perturbation theory in r²SCAN, with Placzek's formula for a powder's areas at 532 nm and 300 K, off resonance", "program": "The DFT code, with our own scripts for the modes, their symmetries and their areas", "known_error": "In our tests on 40 insulators, half of 110 measured Raman lines were met within 1.4%, and nine in ten within 7%; the line of largest area was the one that is measured strongest in 8 of 10 crystals (whose spectra we took from memory), and no efficiency was set against a measured one."}, "notes": ["Strongest means of largest area. Widths aren't calculated, and a narrow line may stand taller.", "Only a few kinds of bond are examined in naming a mode's motion, so it may also stretch others.", "Stability away from Γ wasn't calculated.", "The values leave out spin–orbit coupling.", "The remaining notes are on the crystal's structure and ground state.", "The gap in r²SCAN is typically 20 to 30% too narrow, by our tests."], "caution": "Some of these results are doubtful; see the notes after them.", "structure": {"cell": {"a": 7.2, "b": 8.835, "c": 4.846, "beta": 100.15}, "sites": [["Sr", "2a", 0, 0, 0], ["Hf", "2a", 0, 0.5949, 0], ["Ge", "4c", 0.2165, 0.2713, 0.4275], ["O", "2b", 0, 0.1935, 0.5], ["O", "4c", 0.1224, 0.7771, 0.2628], ["O", "4c", 0.1758, 0.439, 0.235], ["O", "4c", 0.2169, 0.6284, 0.7846]], "relaxed_in": "r²SCAN", "starting_structure": "a calculated one from the Open Quantum Materials Database"}, "values": {"lines_allowed_by_symmetry": 30, "strongest_line_cm-1": 878, "strongest_line_percent_of_area": 15, "strongest_line_efficiency_1e-9_per_cm_per_sr": 46, "total_efficiency_1e-9_per_cm_per_sr": 300, "lines": [{"frequency_cm-1": 59, "symmetry": "B", "area_percent_of_strongest": 10, "kinetic_energy_and_motion": "Sr 75%"}, {"frequency_cm-1": 112, "symmetry": "B", "area_percent_of_strongest": 5, "kinetic_energy_and_motion": "O 45%, Ge 22%, Sr 20%"}, {"frequency_cm-1": 125, "symmetry": "A", "area_percent_of_strongest": 35, "kinetic_energy_and_motion": "O 35%, Sr 29%, Ge 18%"}, {"frequency_cm-1": 150, "symmetry": "A", "area_percent_of_strongest": 16, "kinetic_energy_and_motion": "O 57%, Ge 28%; bends Ge₂O₇ groups"}, {"frequency_cm-1": 155, "symmetry": "B", "area_percent_of_strongest": 3, "kinetic_energy_and_motion": "O 59%, Ge 18%, Sr 17%; bends Ge₂O₇ groups"}, {"frequency_cm-1": 162, "symmetry": "B", "area_percent_of_strongest": 15, "kinetic_energy_and_motion": "O 51%, Sr 22%, Ge 16%"}, {"frequency_cm-1": 185, "symmetry": "A", "area_percent_of_strongest": 20, "kinetic_energy_and_motion": "O 64%, Hf 28%"}, {"frequency_cm-1": 190, "symmetry": "B", "area_percent_of_strongest": 6, "kinetic_energy_and_motion": "O 32%, Hf 31%, Ge 31%"}, {"frequency_cm-1": 224, "symmetry": "B", "area_percent_of_strongest": 3, "kinetic_energy_and_motion": "O 57%, Hf 33%"}, {"frequency_cm-1": 226, "symmetry": "A", "area_percent_of_strongest": 7, "kinetic_energy_and_motion": "O 42%, Sr 29%, Ge 28%"}, {"frequency_cm-1": 270, "symmetry": "A", "area_percent_of_strongest": 11, "kinetic_energy_and_motion": "Ge 44%, O 37%, Hf 17%"}, {"frequency_cm-1": 273, "symmetry": "B", "area_percent_of_strongest": 5, "kinetic_energy_and_motion": "O 76%, Ge 23%; bends Ge₂O₇ groups"}, {"frequency_cm-1": 302, "symmetry": "B", "area_percent_of_strongest": 5, "kinetic_energy_and_motion": "O 64%, Ge 22%"}, {"frequency_cm-1": 308, "symmetry": "A", "area_percent_of_strongest": 2, "kinetic_energy_and_motion": "O 77%, Ge 19%; bends Ge₂O₇ groups"}, {"frequency_cm-1": 319, "symmetry": "B", "area_percent_of_strongest": 4, "kinetic_energy_and_motion": "O 59%, Ge 27%; bends Ge₂O₇ groups"}, {"frequency_cm-1": 337, "symmetry": "A", "area_percent_of_strongest": 9, "kinetic_energy_and_motion": "O 72%, Ge 26%; bends Ge₂O₇ groups"}, {"frequency_cm-1": 340, "symmetry": "B", "area_percent_of_strongest": 6, "kinetic_energy_and_motion": "O 68%, Ge 23%"}, {"frequency_cm-1": 377, "symmetry": "A", "area_percent_of_strongest": 17, "kinetic_energy_and_motion": "O 64%, Ge 33%; bends Ge₂O₇ groups"}, {"frequency_cm-1": 404, "symmetry": "A", "area_percent_of_strongest": 52, "kinetic_energy_and_motion": "O 97%; bends Ge₂O₇ groups"}, {"frequency_cm-1": 409, "symmetry": "B", "area_percent_of_strongest": 54, "kinetic_energy_and_motion": "O 93%; bends Ge₂O₇ groups"}, {"frequency_cm-1": 462, "symmetry": "A", "area_percent_of_strongest": 12, "kinetic_energy_and_motion": "O 67%, Ge 33%; stretches Ge–O symmetrically"}, {"frequency_cm-1": 479, "symmetry": "B", "area_percent_of_strongest": 8, "kinetic_energy_and_motion": "O 85%; bends Ge₂O₇ groups"}, {"frequency_cm-1": 525, "symmetry": "A", "area_percent_of_strongest": 76, "kinetic_energy_and_motion": "O 95%; bends Ge₂O₇ groups"}, {"frequency_cm-1": 727, "symmetry": "B", "area_percent_of_strongest": 15, "kinetic_energy_and_motion": "O 87%; stretches Ge–O antisymmetrically"}, {"frequency_cm-1": 746, "symmetry": "A", "area_percent_of_strongest": 30, "kinetic_energy_and_motion": "O 88%; stretches Ge–O antisymmetrically"}, {"frequency_cm-1": 754, "symmetry": "B", "area_percent_of_strongest": 22, "kinetic_energy_and_motion": "O 84%, Ge 16%; stretches Ge–O antisymmetrically"}, {"frequency_cm-1": 768, "symmetry": "B", "area_percent_of_strongest": 55, "kinetic_energy_and_motion": "O 90%; stretches Ge–O"}, {"frequency_cm-1": 787, "symmetry": "A", "area_percent_of_strongest": 40, "kinetic_energy_and_motion": "O 86%; stretches Ge–O antisymmetrically"}, {"frequency_cm-1": 858, "symmetry": "B", "area_percent_of_strongest": 10, "kinetic_energy_and_motion": "O 99%; stretches Ge–O"}, {"frequency_cm-1": 878, "symmetry": "A", "area_percent_of_strongest": 100, "kinetic_energy_and_motion": "O 97%; stretches Ge–O symmetrically"}], "optical_modes_by_where_symmetry_allows_them": {"Raman and infrared": "14A + 16B"}, "mean_electronic_permittivity": 3.37}, "ground_state": {"method": "r²SCAN", "program": "dft", "energy_above_hull_meV_per_atom": 10, "magnetic_order": "none"}, "notes_on_the_results": {"notes": ["The line at 525 cm⁻¹ is 76% as strong as the strongest, so the calculation's error could make them change places.", "In the vibration at 878 cm⁻¹, with the largest move of an atom taken as 0.1 Å, the first-order changes of length include −0.01 to +0.10 Å for Ge–O (1.73 to 1.79 Å long, and changing most at 1.75), −0.09 to −0.06 Å for Hf–O (2.05 to 2.14 Å long, and changing most at 2.05) and −0.03 to −0.01 Å for Sr–O (2.40 to 2.82 Å long, and changing most at 2.42).", "For the three strongest lines, the sites with at least 15% of the kinetic energy are: O4 (41%), O3 (31%) and O2 (25%) in the A line at 878 cm⁻¹; O4 (68%) in the A line at 525 cm⁻¹; O2 (34%), O3 (33%) and O1 (16%) in the B line at 768 cm⁻¹. An element's sites are numbered in the structure's order.", "Polar modes are given at their transverse frequencies, with only the Raman area that is scattered within about 15 cm⁻¹ of those. Their longitudinal and oblique waves scatter at other frequencies, up to 884 cm⁻¹, and are left out of the lines, the total and the shares."]}, "run_times": {"this_property": ["r²SCAN DFPT Γ-point phonons, permittivity and Born charges with their ground state (11 atoms, 64 k-points, further k-points of its own for the field's response): 31 s on 16 vCPUs (AMD EPYC).", "r²SCAN DFPT Raman tensors and χ⁽²⁾ with their ground state (11 atoms, 36 k-points, 80-point k-mesh for the density and further k-points of its own for the field's response): 81 s on 16 vCPUs (AMD EPYC).", "Together these used 30 vCPU-minutes."]}}